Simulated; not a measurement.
{"formula": "Mn3B7O13I", "space_group": "F-43c", "property": "altermagnetism and spin splitting", "method": {"name": "r²SCAN+U (U = 1.7 eV on Mn)", "program": "dft", "known_error": "Its classing of a given order agreed with a second analysis for all 137 antiferromagnets in our tests, and r²SCAN overstated the largest splitting by 40% in the one metal that we set against photoemission (Yang et al., arXiv:2405.12575)."}, "notes": ["In the calculated order, spins are opposed in half of the Mn–Mn pairs at 4.36 Å and in all at 6.16 Å. The real crystal's pattern can be another.", "The remaining notes are on the crystal's structure and ground state.", "In our tests on oxides of divalent Mn or Ni, the gap in r²SCAN with a U was mostly too narrow, by up to 1.8 eV.", "r²SCAN+U can choose the wrong magnetic order, or give one to a crystal that really has none."], "structure": {"cell": {"a": 12.321}, "sites": [["Mn", "24c", 0, 0.25, 0.25], ["B", "24d", 0.25, 0, 0], ["B", "32e", 0.0794, 0.0794, 0.0794], ["O", "8a", 0, 0, 0], ["O", "96h", 0.022, 0.0938, 0.1798], ["I", "8b", 0.25, 0.25, 0.25]], "relaxed_in": "r²SCAN+U (U = 1.7 eV on Mn)", "starting_structure": "a calculated one from the Materials Project"}, "values": {"is_altermagnet": true, "largest_spin_moment_within_a_sphere_μB": 4.21, "wave_type": "g", "mean_splitting_in_the_top_1_eV_of_filled_states_eV": 0.002, "mean_splitting_in_the_bottom_1_eV_of_empty_states_eV": 0.002, "largest_splitting_in_those_filled_states_eV": 0.012, "is_clearly_below_other_sorts_of_order": true, "best_other_order_less_best_altermagnet_meV_per_magnetic_atom": 4.8}, "ground_state": {"method": "r²SCAN+U", "program": "dft", "energy_above_hull_meV_per_atom": 0, "magnetic_order": "antiferromagnetic"}, "notes_on_the_results": {"notes": ["It is an altermagnet, of g-wave type. No translation or inversion takes one spin's atoms to the other's, but a glide reflection does. So the two spins' bands are split, with a sign that changes across four surfaces through Γ. Of the orders that were searched, the best that isn't an altermagnet lies 4.9 meV per Mn higher. That compares the best order of each sort on the structure and k-points of the search's rougher runs, and so leaves out what each gains by relaxing. An order that alternates from cell to cell is no altermagnet. For each of the 3 distinct ways to double the cell, the one that is most like this order was also run, with no atom moved from this order's own relaxed structure. The lowest of those, which alternates across the (100) planes, lies 4.8 meV per Mn higher. The energy that is given for the best other order counts the lowest of the doubled cells too.", "The splittings leave out spin–orbit coupling, and are between each band and the same band of the other spin at its k-point. A mean splitting is over a mesh of 251 k-points that is skewed to keep off the planes where symmetry allows no splitting. The largest splitting found in the top 1 eV of the filled states is 0.012 eV, between −0.90 and −0.88 eV from the valence top, at a point near k = (0.69, 0.19, 0.04). Bands are paired in order of energy, which understates a splitting where they cross. Here k is in the reciprocal axes of the conventional cell."]}, "run_times": {"this_property": ["r²SCAN+U single point with band energies (48 atoms, 5×5×5 k-mesh, bands at 125 k-points, spin-polarised): 5.3 min on 16 vCPUs (AMD EPYC).", "r²SCAN+U single point, 4 runs (spin-polarised): from 35 s (48 atoms, 4×4×4 k-mesh) to 2.2 min (96 atoms, 32 k-points) on 16 vCPUs (AMD EPYC), summing to 6.4 min.", "Together these used 3.1 vCPU-hours."]}}